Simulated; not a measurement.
{"formula": "Ga3AlN4", "space_group": "Cm", "property": "point defect", "of": {"defect": "Mg on Al's site"}, "method": {"name": "r²SCAN supercell at one k-point, searched from several starting structures in PBEsol, corrected for its size, and set against HSE06's band edges", "program": "VASP 6.6.1, with our DFT code for the band edges and the permittivity, and pydefect 0.10.1 for the correction", "known_error": "Twenty-four acceptors' levels were 0.26 eV from measured ones on average, and mostly too deep, and localised holes were up to 0.8 eV too deep; formation energies were 0.5 eV off for Schottky and Frenkel pairs, nearly all in halides, and a like calculation of neutral oxygen vacancies was 0.8 eV off."}, "notes": ["Charges from +1 to −1 were calculated, in a supercell of 72 atoms whose images lie 9.5 Å apart. There, at one mean-value k-point, away from Γ, VASP relaxed eight defect structures with PBEsol, and then, with r²SCAN, the best at each charge that the defect held. A relaxation stops, often at its first step in the second functional, once it is predicted to gain under 4 meV more in the first or 8 meV in the second, and that gain is counted. One that runs out of steps may have up to 50 meV left. The size correction (after Kumagai and Oba) uses a static permittivity of 9.0 to 10.1 by axis.", "The remaining notes are on the crystal's structure and ground state.", "The gap in r²SCAN is typically 20 to 30% too narrow, by our tests."], "caution": "Some of these results are doubtful; see the notes after them.", "structure": {"cell": {"a": 11.647, "b": 3.164, "c": 5.477, "beta": 118.05}, "sites": [["Ga", "2a", 0, 0, 0], ["Ga", "2a", 0.2487, 0, 0.5817], ["Ga", "2a", 0.498, 0, 0.4964], ["Al", "2a", 0.7482, 0, 0.0808], ["N", "2a", 0.1908, 0, 0.1837], ["N", "2a", 0.4379, 0, 0.7712], ["N", "2a", 0.6879, 0, 0.6937], ["N", "2a", 0.9332, 0, 0.2651]], "relaxed_in": "r²SCAN", "starting_structure": "an ordered model of a disordered alloy, made by putting other elements into a structure from the Materials Project or the Crystallography Open Database and relaxing it with the learned potential PET-OMat"}, "values": {"host_band_gap_eV": 3.73, "stable_charges": [0, -1], "further_charges_may_be_stable": true, "transition_levels": [{"charges": "0/-1", "above_valence_band_eV": 0.52, "below_conduction_band_eV": 3.21}], "formation_energy_with_fermi_level_at_valence_band_top_eV": {"0": 2.09, "-1": 2.6}, "formation_energy_with_fermi_level_in_mid_gap_eV": 0.74, "growth_for_these_energies": {"favours_the_defect": "most", "chemical_potentials_from_elements_at_0_K_eV": {"Mg": -0.85, "Al": -2.23}, "in_equilibrium_with": ["N₂ gas at 1000 K and 1 bar", "solid GaN from the Materials Project", "solid Mg₃N₂ from the Materials Project"]}, "unpaired_electrons": {"0": 1, "-1": 0}}, "ground_state": {"method": "r²SCAN", "program": "our DFT code", "energy_above_hull_meV_per_atom": 4, "magnetic_order": "none"}, "notes_on_the_results": {"notes": ["Aligned by the mean electrostatic potential, HSE06's valence-band top lies 0.59 eV below r²SCAN's, and its conduction-band bottom 0.26 eV above r²SCAN's, whose gap is 2.89 eV with the supercell's settings. Unless it is said below, a deep level stays put while those edges move, so its depth changes by that edge's shift.", "At the level (0/−1) the hole is localised on a single N (one with 3 Ga and 1 Mg neighbours), though it is at the point of spreading. Its energy is taken from the orbital that it empties, in the distorted cell with that orbital filled, since r²SCAN would spread it out, and moves with the valence-band top from r²SCAN to HSE06. In our tests holes that spread this far over their neighbours came out 0.2 to 0.3 eV too deep in a cell of the usual size. It isn't known whether the defect can turn positive, since no starting structure put a second hole into the first one's distortion.", "At a charge of −1, it has 4 N at 2.03 Å, where Al had 4 N at 1.90 Å. At a charge of 0 the defect has the localised hole. 43% of its orbital is on one N, with 6% on another N nearby. The first N's 3 bonds to Ga, of 1.90 Å, lengthen by 0.04 Å, and its bond to Mg, of 2.03 Å, lengthens by 0.16 Å.", "These energies put the crystal 4 meV per atom above its competing phases of other formulas, which is within the functional's error, so it is taken as level with them, which narrows the chemical potentials' range or fixes them.", "The following capture's numbers are only for information, and aren't settled, since the carrier is loosely trapped, and in GaN such a one's emission came out 0.8 eV too low. At a charge of 0 the defect can capture an electron from the conduction-band bottom, which frees 3.21 eV. The atoms then move, by 1.2 amu^½ Å in mass-weighted distance, and give 0.49 eV to phonons, so the emission peaks at 2.73 eV. Of that relaxation, 0.18 eV is the correction for the cell's size, mostly for the ions' polarisation beyond it. The motion and its forces are only those within the cell. By the forces that set off that motion, the phonons' mean energy is 59 meV, and so the Huang–Rhys factor is 8.3. That makes the band 0.40 eV wide at half its height in the cold, and 0.44 eV at 300 K. The two states' parabolas cross 3.8 eV up, which is the classical barrier to capture without light. Any error in HSE06's gap passes into these energies.", "N₂ is taken as no richer than at 1000 K and 1 bar, and all else is at 0 K. With the Fermi level less than 1.13 eV below the conduction-band bottom its energy is below zero, so it would form until it had pushed the Fermi level back.", "Only the nearest neighbours are listed, so longer bonds may be left out. HSE06 often makes so wide a gap too narrow, by a few tenths of an eV or, in the widest, by over 2 eV, so levels may lie further from one edge or both than is given, and one just inside the true gap may be missed. The edges' error also passes into the formation energies of charged states, and of those with a shallow or localised carrier.", "Another form of this crystal is 1 meV per atom lower, so this one may be unstable to a distortion that this supercell can't hold."]}, "run_times": {"this_property": ["Our DFT code, r²SCAN single point (8 atoms, 120 k-points): 7 s on 4 vCPUs (AMD EPYC).", "Our DFT code, HSE06 single point (8 atoms, 135 k-points): 28 s on 16 vCPUs (AMD EPYC).", "Our DFT code, r²SCAN single point with band energies (8 atoms, 243 k-points, bands at 4 k-points): 7 s on 4 vCPUs (AMD EPYC).", "Our DFT code, r²SCAN DFPT Γ-point phonons, permittivity and Born charges with their ground state (8 atoms, 200 k-points, further k-points of its own for the field's response): 19 s on 16 vCPUs (AMD EPYC).", "pydefect, finite-size charge corrections, 11 runs: 2 to 3 s each on 4 vCPUs, summing to 24 s.", "Its runs, timed or not, include those on the perfect crystal, and any on an element, but not those behind its hull of competing phases."]}}